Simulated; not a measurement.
{"title": "Selective deposition: MoO₂Cl₂ [dichlorodioxomolybdenum] on a layer of the inhibitor Et₂S [diethyl sulfide] on bare Mo(110)", "layer": {"each_molecule_binds_by": "Et₂S → C₂H₅S* + C₂H₅*", "molecules_in_the_full_cell": 4, "molecules_per_nm2": 2.6, "note": "The layer is taken as given here, whether or not it would form and last at a process's temperature."}, "notation": "A star marks what is bound to the surface, and an inhibitor's group is written as its formula in square brackets.", "series": [{"series": "Selective deposition: MoO₂Cl₂ [dichlorodioxomolybdenum] on a layer of Et₂S [diethyl sulfide] on each surface", "what_changes": "the surface"}, {"series": "Selective deposition: each precursor on a layer of Et₂S [diethyl sulfide] on bare Mo(110)", "what_changes": "the precursor"}, {"series": "Selective deposition: MoO₂Cl₂ [dichlorodioxomolybdenum] on a layer of each inhibitor on bare Mo(110)", "what_changes": "the inhibitor"}], "method": {"slab": "The slab was cut from the bulk crystal, with 4 atomic layers. The lowest 2 are held at the bulk's places. Its pattern was then repeated in a wider cell. Learned potentials proposed the layer's packing. For this record DFT relaxed all but the 44 held atoms of the slab's 148 (Mo₈₈C₁₆H₄₀S₄), in a periodic cell of 12.96 by 13.34 Å at 117° (1.54 nm²) that is 25 Å high. Those atoms and that height are the full layer's.", "dft": "Plane-wave PAW DFT, with a cutoff of 540 eV (around which the plane waves fade out), a 2×2 mesh of k-points shifted from Γ by 0.5 and 0.5 of a step, Gaussian smearing of 0.2 eV and a dipole correction. Each gas is one molecule in a box, at the same cutoff. Structures were converged on r²SCAN+rVV10's own forces, to 0.05 eV/Å, or at worst 0.1, unless a doubt says otherwise, by our optimiser, in which a learned potential only chooses the next point. Each energy is then a single point with a search for lower electronic states, magnetic ones included. The values in optB88-vdW and rev-vdW-DF2 are such single points on r²SCAN+rVV10's structures, and not those methods' own minima or saddles. The values on a finer k-mesh are single points on the same structures.", "search": "The structures were proposed by the potential PET-MAD (PET-MAD-S 1.6, learned from r²SCAN without spin), with D3(BJ) added. For binding, the whole precursor was dropped on the layer from up to 32 starts, and the lowest were briefly annealed with the layer. A reaction's own start counts as bound too, unless the potential's way in to it has a hump that would hinder it. A lower start behind such a hump is noted, or listed as a reaction if it binds by over 1.8 eV. Each search's energies count from the lowest, in DFT, of a few forms of the layer alone, among them any lower one that it had itself made. These reactions were searched, unless a note says otherwise: the sort that is fastest on the clean face and up to two others, at the roomiest places that the layer leaves, and the likeliest of a few sorts of attack on the inhibitor. For each, the precursor was lowered into the layer from up to 32 starts, held with its bonds half made, and annealed. The lowest structures were climbed to saddles, or scanned along those bonds. Where the top was low, the precursor was also drawn back out by stages, to look for a higher point on its way in. DFT then converged the best path's top and its products, but didn't follow the path between them. A saddle has a negative curvature in DFT along the reacting bonds, and may have soft unstable motions besides. Where none was reached, the top is a structure that springs held, without the springs' energy, which can lie above or below the true saddle. Where the way in has a top too, the values are for the one whose free energy at 500 K is estimated to be higher, and each rate takes whichever is higher by its own method and temperature. A second learned potential also annealed some of the best structures, and its structure is used where DFT found that clearly lower. A lower pose or path, or another reaction altogether, may exist.", "states": "All of these are r²SCAN+rVV10's, unless a key names another method. An atom's number is its place in the cell, and a bonded neighbour is any atom within about 1.3 times the sum of the covalent radii, which at a saddle can be a mere contact. Energies count from the surface before the step, with any arriving gas far away. The dipole is the whole cell's, and is positive where its positive end is on top. The room above a site is the mean distance to the inhibitors' nearest heavy atom from points 1.5, 3 and 4.5 Å above it, each counted up to 6 Å. Positions are those of the precursor and the atoms that hold it, with the vacuum along +z.", "rates": "Rates are by transition-state theory, from each named method's energies on r²SCAN+rVV10's structures, with a value for each temperature. The spread is the range of the methods' logarithms. rev-vdW-DF2 and optB88-vdW are close kin, so their agreement shows little. Gases are ideal, with their translation, rigid rotation, symmetry number and spin. Vibrations from the clean face are r²SCAN+rVV10's harmonic ones for the same sort of state without the inhibitor, so they leave out any entropy that crowding takes. Estimated vibrations come from a rule of ours, which turns a gas's rigid motions into soft vibrations and is fitted to calculated ones, so their prefactors are only typical ones. On 919 calculated states, most of them outside that fit, it misses the free energy's thermal part by 12% on average (about 13-fold in a rate at 280 °C), and by far more with bulky ligands, so it's shifted to match a like calculated state where there is one. Every site is taken to cover 0.2 nm², to match the calculated one, to ignore its neighbours and to trap each molecule that strikes it while it's empty. Desorption follows from that by detailed balance. “At once” marks a constant over kT/h, about 10¹³ s⁻¹, where this theory fails and no spread is given. A reaction's rate is how fast an unreacted site is converted for good, if that were its only reaction. A product can fall back until its by-product leaves, or until a further step uses it up, which is assumed to take a second. Only the time that a site spends unreacted is counted, so a rate can exceed that step's. A reaction with no barrier, whose product lies below the bound molecule, is taken straight from the gas, with no wait as that molecule, so its rate is an upper limit. The rate includes the wait for a molecule, so it can't exceed the collisions, and methods that all reach that limit may still differ on the barrier. Tunnelling, other conformers and a weakly bound molecule's free gliding are left out, so the spread isn't the whole error. These are single steps on an ideal face, and not rates of growth."}, "known_errors": ["This method's transition states missed our check against measurements: r²SCAN+rVV10 put 18 of 19, mostly of small molecules on silicon and metals, lower against the gas than experiments do, and was off by 0.38 eV on average (76% of their mean size, or 3.7 decades in a rate at 250 °C), and rev-vdW-DF2 by 0.30 eV (59%). A second check judged r²SCAN+rVV10's mean errors by pass marks that we fixed beforehand. Its measurements are mostly of small molecules, and its desorptions mostly of weakly bound ones, near 200 K. The 55 free-energy barriers to desorption from metals were 22% off, mostly too high, which passes, but is no better than guessing one value for all (rev-vdW-DF2 was 30% off, mostly too low, and misses). Without Au and Ag r²SCAN+rVV10's error is 32%, which would miss. The 31 on bare oxides and graphite were 18% off, which passes (rev-vdW-DF2 was 29% off, and misses). The 20 prefactors of desorption were 1.5 decades off, mostly too high, which only just passes, but is no better than guessing one value for all. The 16 free-energy barriers to a first reaction on metals were 26% off, mostly too low, which misses (rev-vdW-DF2 was 26% off, mostly too low, and misses). The 14 free-energy barriers to a layer's decomposition on metals were 51% off, mostly too high, which misses, and is no better than guessing one value for all (rev-vdW-DF2 was 50% off, and misses). The worst was four times too high, in a perfect layer that left its fragments no free site, and 3 more layers gave no value. The 10 chances that a precursor reacts at a collision were 4.2 decades off, too high in 8, which misses, and is no better than guessing one value for all (rev-vdW-DF2 was 4.0 decades off, too high in 8, and misses). About half of those references are our estimates from the dose that saturates a face, whereas the calculation is for its best site. The 12 chances that H₂ or CH₄ reacts at a collision with a metal were 1.6 decades off, too high in 12, which passes (rev-vdW-DF2 was 1.0 decades off, too high in 10, and passes). The 43 full layers' densities were 27% off, which misses. On metals the outcome was right for 42 of 43 molecules that react on heating, and 18 of 27 that leave whole, which misses. Another 5 of its slowest cases hadn't ended. No rate was checked for a precursor of Mo, Ru or Hf, on a native oxide, or for any precursor on a layer.", "The layer is one packing in a small periodic cell, on an ideal slab, and a missing molecule repeats in every cell. A real layer has a range of gaps, and boundaries and dirt, and can spread aside to make room. A co-reactant can also change it, as by hydrolysing a silane's remaining ligands. So these numbers don't say whether a real film grows. No barrier in a layer has been checked against a measurement.", "Forty cases on layers were searched again, from another seed and with twice the effort. In r²SCAN+rVV10, 76 bound states moved by 0.06 eV on average (5% of the binding), and three were lower by 0.2 to 0.9 eV. 126 reactions' tops moved by 0.15 eV (13% of their mean distance from the gas's level): 12 were lower by 0.2 to 1.3 eV, and 14 higher by 0.2 to 1.0. So the fastest rate at 250 °C moved over a hundredfold on 17 of 75 faces. Both searches share their potentials and their rules for sites, and can miss the same path.", "Outside the rates, energies are electronic ones, extrapolated to no smearing, with no zero-point, thermal or entropy terms and no spin–orbit coupling. They hold for this slab and coverage, and the slab's size wasn't varied for this case.", "These are calculated steps on ideal slabs, and no forecast of whether or where a film grows, even where the methods agree. A rule that we built on such steps called 22 of 50 published cases of selective deposition rightly (44%), where always saying “no selectivity” gets 25."], "on_the_full_layer": {"the_layer_alone": {"room_above_the_roomiest_site_Å": 2.2, "work_function_eV": 2.65, "dipole_e_Å": 1.87}, "binding": {"doubts": ["Some of these results are doubtful; see the notes after them."], "value": {"quantity": "adsorption energy of the whole precursor, which is negative where it binds", "eV": {"r²SCAN+rVV10": -4.04, "optB88-vdW": -3.49, "rev-vdW-DF2": -3.47, "r²SCAN+rVV10 on a finer k-mesh": -3.98}, "agreement": "The slab's 3 methods with dispersion agree on the sign, and span 0.57 eV, or 14% of r²SCAN+rVV10's value."}, "held_by": "bonding of its Mo to the face's Mo, bonding of its O to the face's Mo and bonding of its Cl to the face's Mo", "shortest_distances_Å": {"its O to the face's Mo": 2.02, "its Mo to the face's Mo": 2.54}, "height_of_its_Mo_above_the_undisturbed_layer's_highest_heavy_atom_Å": -2.3, "bader_charge_of_the_bound_molecule_e": -2.05, "notes_on_the_results": {"doubts": ["The search moved inhibitors by up to 2.8 Å across the face, and the energies include that. No barrier to those moves was calculated, so the layer may block more than this shows."]}}, "reactions": [{"sort": "scission of its Mo–Cl bond", "equation": "MoO₂Cl₂ → MoO₂Cl* + Cl*", "outcome": "The learned potential found no barrier to the change of bonds, and DFT didn't test that.", "doubts": ["Some of these results are doubtful; see the notes after them."], "values": [{"quantity": "reaction energy with all the products on the surface, from the layer and the gas apart", "eV": {"r²SCAN+rVV10": -3.49, "optB88-vdW": -2.84, "rev-vdW-DF2": -2.93, "r²SCAN+rVV10 on a finer k-mesh": -3.44}, "agreement": "The slab's 3 methods with dispersion agree on the sign, and span 0.65 eV, or 19% of r²SCAN+rVV10's value."}], "states": [{"state": "the products on the surface", "energy_eV": -3.49, "lengths_Å": {"Mo149–Cl152": 3.08, "Mo149–Mo79": 2.78, "Cl152–Mo84": 2.68}, "height_of_its_Mo_above_the_undisturbed_layer's_highest_heavy_atom_Å": -2.3, "bonded_neighbours_Å": {"Mo79": "H115 2.07, C112 2.50, 11 Mo at 2.69 to 3.20", "Mo84": "O151 2.12, 11 Mo at 2.58 to 3.18, Cl152 2.68", "Mo149": "O150 1.83, O151 1.93, Cl153 2.37, Mo84 2.58, Mo88 2.71, Mo79 2.78, Mo71 3.35", "Cl152": "Mo83 2.48, Mo67 2.55, Mo84 2.68"}, "bader_charges_e": {"Mo79": 0.26, "Mo84": 0.35, "Mo149": 1.32, "Cl152": -0.64}, "work_function_eV": 3.01, "dipole_e_Å": 1.55}], "positions_Å": {"the products on the surface": "Mo67 -6.85 6.41 12.70; Mo71 -4.99 1.60 12.70; Mo79 -1.86 4.86 12.73; Mo83 -4.16 7.09 12.69; Mo84 -4.53 4.29 12.63; Mo88 -2.20 2.13 12.74; Mo149 -3.26 3.59 14.77; O150 -2.19 2.11 14.76; O151 -5.05 3.05 14.27; Cl152 -5.23 5.94 14.61; Cl153 -2.69 4.81 16.72"}, "notes_on_the_results": {"doubts": ["The search moved inhibitors by up to 2.8 Å across the face, and the energies include that. No barrier to those moves was calculated, so the layer may block more than this shows."]}}], "not_searched": ["No further reaction was searched, since in the learned potential the precursor reacts freely with the face itself."], "note_on_the_rates": "The bound precursor hardly leaves at these temperatures, so its metal is taken up however slowly it then reacts.", "rates": {"celsius": [250, 400, 550], "gas_pressure_Pa": 10, "log10_collisions_with_a_site_per_second": [4.2, 4.2, 4.1], "the_whole_molecule": {"vibrations": "estimated", "entropy_of_adsorption_J_per_mol_K_at_400_C_and_1_bar": -196, "desorption": {"log10_prefactor_per_second_at_400_C": 18.2, "arrhenius_activation_energy_eV_at_400_C": {"r²SCAN+rVV10": 3.92, "rev-vdW-DF2": 3.36, "optB88-vdW": 3.37}, "log10_rate_constant_per_second": {"r²SCAN+rVV10": [-19.7, -11.2, -5.9], "rev-vdW-DF2": [-14.2, -7.0, -2.4], "optB88-vdW": [-14.4, -7.1, -2.5], "spread": [5.5, 4.2, 3.5]}}, "log10_share_of_sites_taken_if_it_did_not_react": {"r²SCAN+rVV10": [0.0, 0.0, 0.0], "rev-vdW-DF2": [0.0, 0.0, 0.0], "optB88-vdW": [0.0, 0.0, 0.0], "spread": [0.0, 0.0, 0.0]}}, "reactions": [{"equation": "MoO₂Cl₂ → MoO₂Cl* + Cl*", "note": "No barrier was found on the path to its product. By r²SCAN+rVV10 at 250 °C its product mostly falls back, so its rate rests on the assumed further step, and would be higher if that is quicker.", "vibrations": "from the clean face and estimated", "log10_rate_of_first_reaching_its_product_per_site_per_second": {"r²SCAN+rVV10": [4.2, 4.2, 4.1], "rev-vdW-DF2": [4.2, 4.2, 4.1], "optB88-vdW": [4.2, 4.2, 4.1], "spread": [0.0, 0.0, 0.0]}, "log10_rate_per_site_per_second": {"r²SCAN+rVV10": [-5.3, -4.1, -3.4], "rev-vdW-DF2": [-5.3, -4.1, -3.4], "optB88-vdW": [-6.2, -4.8, -4.0], "spread": [0.9, 0.7, 0.6]}}]}}, "on_the_layer_with_one_molecule_missing": {"the_layer_alone": {"room_above_the_roomiest_site_Å": 3.5, "work_function_eV": 2.81, "dipole_e_Å": 1.74}, "binding": {"value": {"quantity": "adsorption energy of the whole precursor, which is negative where it binds", "eV": {"r²SCAN+rVV10": -4.45, "optB88-vdW": -4.13, "rev-vdW-DF2": -4.07, "r²SCAN+rVV10 on a finer k-mesh": -4.43}, "agreement": "The slab's 3 methods with dispersion agree on the sign, and span 0.38 eV, or 9% of r²SCAN+rVV10's value."}, "held_by": "bonding of its Mo to the face's Mo, bonding of its O to the face's Mo and bonding of its Cl to the face's Mo", "shortest_distances_Å": {"its Mo to the face's Mo": 2.61, "its O to the face's Mo": 2.02}, "height_of_its_Mo_above_the_undisturbed_layer's_highest_heavy_atom_Å": -1.7, "bader_charge_of_the_bound_molecule_e": -1.84, "notes_on_the_results": {"doubts": ["The search met a form of the layer that lies 0.15 eV below the one that it was given, and its energies count from that."]}}, "reactions": [{"sort": "scission of its Mo–Cl bond", "equation": "MoO₂Cl₂ → MoO₂Cl* + Cl*", "outcome": "The learned potential found no barrier to the change of bonds, and DFT didn't test that.", "values": [{"quantity": "reaction energy with all the products on the surface, from the layer and the gas apart", "eV": {"r²SCAN+rVV10": -5.02, "optB88-vdW": -4.57, "rev-vdW-DF2": -4.52, "r²SCAN+rVV10 on a finer k-mesh": -5.0}, "agreement": "The slab's 3 methods with dispersion agree on the sign, and span 0.50 eV, or 10% of r²SCAN+rVV10's value."}], "states": [{"state": "the products on the surface", "energy_eV": -5.02, "lengths_Å": {"Mo134–Cl137": 2.79, "Cl137–Mo71": 3.16}, "height_of_its_Mo_above_the_undisturbed_layer's_highest_heavy_atom_Å": -1.8, "bonded_neighbours_Å": {"Mo71": "11 Mo at 2.49 to 3.21", "Mo134": "O136 1.83, O135 1.84, Mo71 2.49, Mo88 2.77, Mo84 2.81, Cl138 2.52, Cl137 2.79", "Cl137": "Mo76 2.55, Mo75 2.66, Mo134 2.79"}, "bader_charges_e": {"Mo71": 0.12, "Mo134": 1.35, "Cl137": -0.67}, "work_function_eV": 3.02, "dipole_e_Å": 1.55}], "positions_Å": {"the products on the surface": "Mo71 7.97 1.54 12.49; Mo72 7.60 -1.08 12.79; Mo75 5.70 3.74 12.70; Mo76 5.29 1.08 12.67; Mo84 8.45 4.32 12.75; Mo88 10.69 2.05 12.74; Mo134 8.76 2.34 14.71; O135 8.40 4.14 14.77; O136 10.58 2.10 14.77; Cl137 5.98 2.20 14.85; Cl138 8.28 -0.09 15.19"}, "notes_on_the_results": {"doubts": ["The search met a form of the layer that lies 0.15 eV below the one that it was given, and its energies count from that."]}}, {"sort": "the reaction of a pose as DFT relaxed it", "equation": "MoO₂Cl₂ → its products* (Mo–Cl parted)", "outcome": "A pose that the learned potential had reached from the gas, with springs keeping the precursor whole, reacted as DFT relaxed it. No barrier before that pose was searched for.", "values": [{"quantity": "reaction energy with all the products on the surface, from the layer and the gas apart", "eV": {"r²SCAN+rVV10": -4.94, "optB88-vdW": -4.52, "rev-vdW-DF2": -4.47, "r²SCAN+rVV10 on a finer k-mesh": -4.93}, "agreement": "The slab's 3 methods with dispersion agree on the sign, and span 0.47 eV, or 10% of r²SCAN+rVV10's value."}], "states": [{"state": "the products on the surface", "energy_eV": -4.94, "height_of_its_Mo_above_the_undisturbed_layer's_highest_heavy_atom_Å": -1.8, "bonded_neighbours_Å": {"Mo134": "O135 1.84, O136 1.84, Mo71 2.47, Mo88 2.80, Mo84 2.81, Cl137 2.52, Cl138 2.79"}, "bader_charges_e": {"Mo134": 1.36}, "work_function_eV": 3.02, "dipole_e_Å": 1.55}], "notes_on_the_results": {"doubts": ["The search met a form of the layer that lies 0.15 eV below the one that it was given, and its energies count from that."]}}], "not_searched": ["No further reaction was searched, since in the learned potential the precursor reacts freely with the face itself."], "note_on_the_rates": "The bound precursor hardly leaves at these temperatures, so its metal is taken up however slowly it then reacts.", "rates": {"celsius": [250, 400, 550], "gas_pressure_Pa": 10, "log10_collisions_with_a_site_per_second": [4.2, 4.2, 4.1], "the_whole_molecule": {"vibrations": "estimated", "entropy_of_adsorption_J_per_mol_K_at_400_C_and_1_bar": -196, "desorption": {"log10_prefactor_per_second_at_400_C": 18.2, "arrhenius_activation_energy_eV_at_400_C": {"r²SCAN+rVV10": 4.34, "rev-vdW-DF2": 3.95, "optB88-vdW": 4.02}, "log10_rate_constant_per_second": {"r²SCAN+rVV10": [-23.6, -14.3, -8.4], "rev-vdW-DF2": [-19.9, -11.4, -6.0], "optB88-vdW": [-20.6, -11.9, -6.5], "spread": [3.7, 2.9, 2.4]}}, "log10_share_of_sites_taken_if_it_did_not_react": {"r²SCAN+rVV10": [0.0, 0.0, 0.0], "rev-vdW-DF2": [0.0, 0.0, 0.0], "optB88-vdW": [0.0, 0.0, 0.0], "spread": [0.0, 0.0, 0.0]}}, "reactions": [{"equation": "MoO₂Cl₂ → MoO₂Cl* + Cl*", "note": "No barrier was found on the path to its product, so its rate is an upper limit.", "vibrations": "from the clean face and estimated", "log10_chance_that_a_colliding_molecule_reacts_before_it_leaves": {"r²SCAN+rVV10": [0.0, 0.0, 0.0], "rev-vdW-DF2": [0.0, 0.0, 0.0], "optB88-vdW": [0.0, 0.0, 0.0], "spread": [0.0, 0.0, 0.0]}, "log10_rate_per_site_per_second_if_it_were_the_only_reaction": {"r²SCAN+rVV10": [4.2, 4.2, 4.1], "rev-vdW-DF2": [4.2, 4.2, 4.1], "optB88-vdW": [4.2, 4.2, 4.1], "spread": [0.0, 0.0, 0.0]}}, {"equation": "MoO₂Cl₂ → its products* (Mo–Cl parted)", "note": "No barrier was found on the path to its product, so its rate is an upper limit.", "vibrations": "estimated", "log10_rate_per_site_per_second_if_it_were_the_only_reaction": {"r²SCAN+rVV10": [4.2, 4.2, 4.1], "rev-vdW-DF2": [4.2, 4.2, 4.1], "optB88-vdW": [4.2, 4.2, 4.1], "spread": [0.0, 0.0, 0.0]}}]}}, "run_times": ["annealing of the layer with the learned potential PET-MAD and D3(BJ), 2 runs (133 to 148 atoms): 457 to 702 s each on 16 vCPUs (AMD EPYC).", "search for the precursor's poses on the layer with the learned potential PET-MAD and D3(BJ), 2 runs (138 to 153 atoms): 729 to 834 s each on 16 vCPUs (AMD EPYC).", "search for the precursor's reaction in the layer with the learned potential PET-MAD and D3(BJ), 2 runs (138 to 153 atoms): 3,541 to 3,998 s each on 16 vCPUs (AMD EPYC).", "r²SCAN+rVV10 relaxation of a molecule in the DFT code, with the learned potential PET-MAD choosing the steps (5 atoms): 22 s on 8 vCPUs (AMD EPYC).", "r²SCAN+rVV10 single point of a molecule in the DFT code, with a search for lower electronic states, 2 runs (5 atoms): 27 to 33 s each on 8 vCPUs (AMD EPYC).", "r²SCAN+rVV10 relaxation, with the learned potential PET-MAD choosing the steps, 11 runs (133 to 153 atoms): 71 to 616 s each on 16 vCPUs (AMD EPYC, Intel Xeon).", "anneals by molecular dynamics, and relaxations with a learned potential, and not DFT, 2 runs (138 to 153 atoms): 158 to 219 s each on one shared H100.", "r²SCAN+rVV10 single point, with a search for lower electronic states, 7 runs (133 to 153 atoms): 913 to 4,130 s each on 16 vCPUs (AMD EPYC, Intel Xeon).", "rev-vdW-DF2 single point, with a search for lower electronic states, 7 runs (133 to 153 atoms): 419 to 2,669 s each on 16 vCPUs (AMD EPYC, Intel Xeon).", "optB88-vdW single point, with a search for lower electronic states, 7 runs (133 to 153 atoms): 470 to 2,061 s each on 16 vCPUs (AMD EPYC, Intel Xeon).", "r²SCAN+rVV10 single point, with a search for lower electronic states, 7 runs (133 to 153 atoms): 719 to 3,054 s each on 32 vCPUs (AMD EPYC, Intel Xeon).", "rev-vdW-DF2 single point of a molecule in the DFT code, with a search for lower electronic states (5 atoms): 16 s on 8 vCPUs (AMD EPYC).", "optB88-vdW single point of a molecule in the DFT code, with a search for lower electronic states (5 atoms): 15 s on 8 vCPUs (AMD EPYC)."]}